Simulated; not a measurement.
{"formula": "La8NiRh5", "space_group": "I-4", "property": "relaxed structure and formation energy", "method": {"name": "r²SCAN", "program": "dft", "known_error": "On alloys and other crystals with few anions or none in our tests, it missed measured formation enthalpies by 0.05 eV per atom and volumes by 1.5% on average. Its competing phases and elements may have used any of our builds. Put on one zero, their energies agreed within 0.13 meV per atom in nine of ten, but about one magnetic run in fifty ended in another state."}, "notes": ["A learned potential took the relaxation's first steps, and DFT finished it. No distortion of lower symmetry was looked for, except any that an order of spins or orbitals brings, so the crystal may be unstable against one.", "The hull is built from a list of measured and predicted phases of these elements, in the same method. Most of those were relaxed by a learned potential and then loosely by DFT, which in a few left the potential's cell as it was.", "In our tests the cohesive energies of 22 transition metals missed by 0.4 eV per atom on average, and a compound carries its elements' errors in proportion.", "The states at the Fermi level are averaged over about 0.1 eV.", "A label such as La1 counts that element's sites, in the structure's order.", "The formation energy is relative to double hcp La, ferromagnetic fcc Ni and fcc Rh.", "Our list of phases has no other structure of this formula, so none was compared."], "structure": {"cell": {"a": 8.971, "c": 8.99}, "sites": [["La", "8g", 0.0533, 0.1973, 0.3229], ["La", "8g", 0.0544, 0.3031, 0.9279], ["Ni", "2a", 0, 0, 0], ["Rh", "2c", 0, 0.5, 0.25], ["Rh", "8g", 0.1284, 0.2524, 0.6243]], "relaxed_in": "r²SCAN", "before_relaxation": {"source": "a calculated one from the Alexandria database", "space_group": "I-4", "cell": {"a": 9.002, "c": 9.009}, "sites": [["La", "8g", 0.0561, 0.1949, 0.3204], ["La", "8g", 0.0566, 0.3057, 0.9304], ["Ni", "2a", 0, 0, 0], ["Rh", "2c", 0, 0.5, 0.25], ["Rh", "8g", 0.1278, 0.2515, 0.6248]]}}, "values": {"formation_energy_eV_per_atom": -0.655, "energy_above_hull_meV_per_atom": 1, "cohesive_energy_eV_per_atom": 5.18, "band_gap_eV": 0.0, "states_at_fermi_level_per_eV_per_atom": 0.62, "unenhanced_sommerfeld_coefficient_mJ_per_K2_per_mol_of_atoms": 1.45, "density_g_per_cm3": 7.73, "volume_Å3_per_atom": 25.84, "magnetic_order": "none", "dimensions_of_bonding": 3, "is_polar": false, "nearest_neighbours_Å": {"La–Rh": 2.82, "La–Ni": 2.84}, "neighbours": {"La1": "5 Rh (3 at 2.83 to 2.85 and 2 at 3.40 to 3.46 Å), 1 Ni at 3.43 Å and 5 La at 3.64 to 3.90 Å", "La2": "5 Rh (2 at 2.82 to 2.85 and 3 at 3.39 to 3.43 Å), 1 Ni at 2.84 Å and 5 La at 3.64 to 3.90 Å", "Ni": "8 La (4 at 2.84 and 4 at 3.43 Å)", "Rh1": "8 La (4 at 2.83 and 4 at 3.43 Å)", "Rh2": "8 La (4 at 2.82 to 2.85 and 4 at 3.39 to 3.46 Å)"}, "lowest_mixture_of_other_formulas": [{"formula": "La4Rh3", "space_group": "I-43d", "share_of_atoms": 0.667, "formation_energy_eV_per_atom": -0.736, "structure_is_from": "the Materials Project"}, {"formula": "La5Rh3", "space_group": "P-1", "share_of_atoms": 0.191, "formation_energy_eV_per_atom": -0.67, "structure_is_from": "Alexandria"}, {"formula": "LaNi", "space_group": "Cmcm", "share_of_atoms": 0.143, "formation_energy_eV_per_atom": -0.264, "structure_is_from": "the Materials Project"}], "energy_above_that_mixture_meV_per_atom": 1}, "notes_on_the_results": {"notes": ["The relaxed crystal is itself among the listed phases, one from Alexandria.", "No lower state came from starting with parallel spins."]}, "run_times": {"relaxation_and_ground_state": ["The learned potential PET-OMat, first guess at the structure, which DFT may not use (14 atoms): 7 s on 4 vCPUs (Intel Xeon).", "r²SCAN single point (14 atoms, 3×3×3 k-mesh, spin-polarised): 3 s on one H100 GPU.", "r²SCAN single point, 4 runs (14 atoms): from 21 s (96 k-points, light settings) to 83 s (96 k-points, spin-polarised, light settings) on 4 vCPUs, summing to 3.2 min.", "r²SCAN relaxation (14 atoms, 108 k-points, 5 steps): 48 s on 4 vCPUs (AMD EPYC 9R45).", "r²SCAN single point with band energies (14 atoms, 108 k-points, bands at 87 k-points): 64 s on 4 vCPUs (Intel Xeon 6975P-C).", "Together these used 21 vCPU-minutes and 3 s of an H100."]}}